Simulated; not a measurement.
{"formula": "Ba2TiSnO6", "space_group": "Fm-3m", "property": "point defect", "of": {"defect": "Sn on Ti's site"}, "method": {"name": "r²SCAN supercell at one k-point, searched from several starting structures in PBEsol, corrected for its size, and set against HSE06's band edges", "program": "VASP 6.6.1, with our DFT code for the band edges and the permittivity, and pydefect 0.10.1 for the correction"}, "notes": ["O₂ is taken as no richer than at 1000 K and 1 bar, and all else is at 0 K.", "An electron that might trap itself beside it wasn't sought. Only the nearest neighbours are listed, so longer bonds may be left out. In such a compound of Ti, HSE06's gap may be too wide as well as too narrow, and the levels' depths err with it. The edges' error also passes into the formation energies of charged states, and of those with a shallow or localised carrier.", "The remaining notes are on the crystal's structure and ground state.", "In a wide-gap oxide of Ti, V, Nb, Ta, Mo or W, the gap in r²SCAN is typically 0 to 15% below the measured edge of absorption, by our tests."], "caution": "Some of these results are doubtful; see the notes after them.", "structure": {"cell": {"a": 8.124}, "sites": [["Ba", "8c", 0.25, 0.25, 0.25], ["Ti", "4a", 0, 0, 0], ["Sn", "4b", 0.5, 0.5, 0.5], ["O", "24e", 0.2441, 0, 0]], "relaxed_in": "r²SCAN", "starting_structure": "a calculated one from the Alexandria database"}, "values": {"host_band_gap_eV": 4.48, "stable_charges": [0], "transition_levels": [], "formation_energy_with_fermi_level_at_valence_band_top_eV": {"0": 0.15}, "formation_energy_with_fermi_level_in_mid_gap_eV": 0.15, "growth_for_these_energies": {"favours_the_defect": "most", "chemical_potentials_from_elements_at_0_K_eV": {"Sn": -3.41, "Ti": -8.16}, "in_equilibrium_with": ["solid BaSnO₃ from the Materials Project"]}, "opposite_growth": {"chemical_potentials_from_elements_at_0_K_eV": {"Sn": 0.0, "Ti": -4.7}, "in_equilibrium_with": ["solid BaTiO₃ from the Materials Project"], "adds_to_formation_energy_eV": 0.06}}, "ground_state": {"method": "r²SCAN", "program": "our DFT code", "energy_above_hull_meV_per_atom": 0, "magnetic_order": "none"}, "notes_on_the_results": {"notes": ["Charges from +2 to −2 were calculated, in a supercell of 60 atoms whose images lie 9.9 Å apart. There, at one mean-value k-point, away from Γ, VASP relaxed 15 defect structures with PBEsol, and then, with r²SCAN, the best at each charge that the defect held. A relaxation stops, often at its first step in the second functional, once it is predicted to gain under 4 meV more in the first or 8 meV in the second, and that gain is counted. One that runs out of steps may have up to 50 meV left. The size correction (after Kumagai and Oba) uses a static permittivity of 30.", "Aligned by the mean electrostatic potential, HSE06's valence-band top lies 0.78 eV below r²SCAN's, and its conduction-band bottom 0.34 eV above r²SCAN's, whose gap is 3.37 eV with the supercell's settings. These values leave out spin–orbit coupling, which hardly changes the ground state's gap. Unless it is said below, a deep level stays put while those edges move, so its depth changes by that edge's shift.", "At a charge of 0, it has 6 O at 2.04 Å, where Ti had 6 O at 1.98 Å. At a charge of +1 the defect has the localised hole. 51% of its orbital is on one O, with 14% in all on two more O nearby. The first O's 2 bonds to Sn, of 2.04 Å, lengthen by 0.07 Å, and its 4 bonds to Ba, of 2.89 Å, lengthen by between 0.01 and 0.07 Å.", "These further numbers aren't settled. The distortion that traps the hole costs 0.76 eV, so that its light would peak at 3.63 eV.", "A hole traps itself beside it by 0.09 eV, and in the perfect crystal by 0.24 eV, so the defect hardly binds it, and the energy and levels at a charge of +1 aren't counted.", "These numbers aren't settled, and are only for information. With the Fermi level at the valence-band top, the formation energy came out at 1.08 eV at a charge of +2 and 0.07 eV at +1. A localised carrier's energy is from an orbital of the distorted cell without it, and moves with its band edge from r²SCAN to HSE06. Counted from the valence-band top, the runs put the level (+1/0) at 0.09 eV."], "on_the_method": {"known_error": "This sort of defect wasn't checked systematically, but donors' levels deeper than 0.1 eV were 0.4 eV from measured ones on average, and anion vacancies' 0.6 eV; formation energies were 0.5 eV off for Schottky and Frenkel pairs, nearly all in halides, and a like calculation of neutral oxygen vacancies was 0.8 eV off."}}, "run_times": {"this_property": ["Our DFT code, HSE06 single point (10 atoms, 4×4×4 k-mesh): 8 s on 16 vCPUs (AMD EPYC).", "Our DFT code, r²SCAN single point with band energies (10 atoms, 5×5×5 k-mesh, bands at 4 k-points): 8 s on 4 vCPUs (Intel Xeon).", "Our DFT code, r²SCAN DFPT Γ-point phonons, permittivity and Born charges with their ground state (10 atoms, 4×4×4 k-mesh, further k-points of its own for the field's response): 24 s on 4 vCPUs (AMD EPYC).", "pydefect, finite-size charge corrections, 18 runs: 1 to 4 s each on 4 vCPUs (AMD EPYC), summing to 36 s.", "Its runs, timed or not, include those on the perfect crystal, and any on an element, but not those behind its hull of competing phases."]}}